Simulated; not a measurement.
{"formula": "CaMg14VO16", "space_group": "Pmmm", "property": "band gap", "method": {"name": "HSE06, without phonons or spin–orbit coupling", "program": "dft", "known_error": "In our tests on seven magnetic oxides of Ti or V, HSE06's gap was 0.9 to 2.2 eV wider than the measured one."}, "notes": ["Excitations within a partly filled d shell can absorb light far below this gap.", "The remaining notes are on the crystal's structure and ground state.", "r²SCAN+U can choose the wrong magnetic order, or give one to a crystal that really has none."], "caution": "The crystal's structure or ground state is in some doubt; see the notes after the results.", "values": {"band_gap_eV": 2.76, "gap_type": null, "least_direct_gap_eV": null, "sizes_of_the_largest_moments_within_atomic_spheres_μB": {"V": 2.15}}, "structure": {"cell": {"a": 4.274, "b": 8.497, "c": 8.538}, "sites": [["Ca", "1a", 0, 0, 0], ["Mg", "1e", 0, 0.5, 0], ["Mg", "1g", 0, 0.5, 0.5], ["Mg", "2o", 0.5, 0.2557, 0], ["Mg", "2p", 0.5, 0.2513, 0.5], ["Mg", "2s", 0.5, 0, 0.2545], ["Mg", "2t", 0.5, 0.5, 0.2508], ["Mg", "4u", 0, 0.2535, 0.2527], ["V", "1c", 0, 0, 0.5], ["O", "1b", 0.5, 0, 0], ["O", "1d", 0.5, 0, 0.5], ["O", "1f", 0.5, 0.5, 0], ["O", "1h", 0.5, 0.5, 0.5], ["O", "2m", 0, 0.2643, 0], ["O", "2n", 0, 0.256, 0.5], ["O", "2q", 0, 0, 0.2579], ["O", "2r", 0, 0.5, 0.2524], ["O", "4v", 0.5, 0.2498, 0.2505]], "relaxed_in": "r²SCAN+U (U = 1 eV on V)", "starting_structure": "a calculated one from the Materials Project"}, "ground_state": {"method": "r²SCAN+U", "program": "dft", "energy_above_hull_meV_per_atom": 46, "band_gap_eV": 2.09, "magnetic_order": "antiferromagnetic"}, "notes_on_the_results": {"notes": ["Whether the gap is direct is left open, since the calculated cell, of 64 atoms, is nearly 32 copies of a smaller one, whose bands it folds together.", "The remaining notes are on the crystal's structure and ground state.", "The lowest calculated mixture of competing phases rests on the fitted energy of V, with which that metal's compounds are usually off by 0.1 eV for each of its atoms, and seldom by over 0.3. Alloys and other metal-rich compounds of V are left out in r²SCAN+U, and one of them might lower the mixture."]}, "run_times": {"this_property": ["HSE06 single point with band energies (64 atoms, 8 k-points, bands at 2 k-points, spin-polarised): 48 s on 32 vCPUs (AMD EPYC)."]}}